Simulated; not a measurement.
{"formula": "Sr2PtHfO6", "space_group": "C2/m", "property": "band gap", "method": {"name": "HSE06, without phonons or spin–orbit coupling, but for the values that name the coupling", "program": "dft", "known_error": "We have no test on such crystals, and in our tests on nine compounds of Pd, Pt or Ir without moments, none an oxide, fluoride or chloride, HSE06 missed the measured gap by 0.3 eV on average, either way."}, "notes": ["If this gap lies between the filled and the empty d levels of Pt, excitations within that shell can absorb light far below it.", "The change that spin–orbit coupling makes to the gap is from HSE06 made self-consistent with it.", "Coordinates of k are in the reciprocal axes of the conventional cell."], "structure": {"cell": {"a": 9.821, "b": 5.658, "c": 5.724, "beta": 125.46}, "sites": [["Sr", "4i", 0.2515, 0, 0.7564], ["Pt", "2a", 0, 0, 0], ["Hf", "2d", 0, 0.5, 0.5], ["O", "4i", 0.247, 0, 0.3093], ["O", "8j", 0.0334, 0.247, 0.7862]], "relaxed_in": "r²SCAN", "starting_structure": "a calculated one, made by putting other elements into a structure from the Materials Project or the Crystallography Open Database and relaxing it with the learned potential PET-OMat"}, "values": {"band_gap_eV": 3.49, "gap_type": "indirect", "valence_top_at": "zone-boundary point k = (1, 0, 0)", "conduction_bottom_at": "Γ", "least_direct_gap_eV": 3.57, "least_direct_gap_at": "zone-boundary point k = (0.5, 0.5, −0.5)", "band_gap_with_spin_orbit_eV": 3.44, "least_direct_gap_with_spin_orbit_eV": 3.51}, "ground_state": {"method": "r²SCAN", "program": "dft", "energy_above_hull_meV_per_atom": 0, "band_gap_eV": 2.18, "band_gap_with_spin_orbit_eV": 2.11, "magnetic_order": "none"}, "run_times": {"this_property": ["HSE06 single point (10 atoms, 4×4×4 k-mesh): 11 s on 16 vCPUs (AMD EPYC).", "HSE06 single point with band energies (10 atoms, 3×3×3 k-mesh, bands at 2 k-points): 7 s on 16 vCPUs (AMD EPYC).", "HSE06+SOC single point with band energies (10 atoms, 3×3×3 k-mesh, bands at 2 k-points): 43 s on 16 vCPUs (AMD EPYC).", "Together these used 16 vCPU-minutes."]}}